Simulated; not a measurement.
{"formula": "V5W3", "space_group": "Cmmm", "property": "surface energy and work function", "of": {"face": "(1 0 0)", "terminations": ["4 V, with VW3 at 2.12 Å beneath it as cut", "VW3, with 4 V at 2.12 Å beneath it as cut"]}, "method": {"name": "r²SCAN on a slab", "program": "dft", "known_error": "In our r²SCAN tests, work functions were 0.2 eV too low on average and up to 0.7 (37 faces of 16 crystals), and five elements' mean surface energies within 21% of measurement; compounds' are untested."}, "notes": ["The surface stress is rough: in our test on one face of a metal, it went from 0.8 to 1.9 N/m with the mesh and the thickness.", "The cut breaks 44.5 V–W (2.61 to 3.08 Å) and 14.8 V–V (2.61 to 3.05 Å) bonds per nm², for the two new faces together.", "The slab's two sides differ, so its energy and stress are their means, and any pair of numbers is in the order of the terminations.", "The slab is bare and stoichiometric. A learned potential (PET-OMat) chose its cut and starting positions, from which r²SCAN relaxed it, with its middle held. A reconstruction may have been missed, and no other thickness was tried.", "The values leave out spin–orbit coupling."], "values": {"mean_surface_energy_J_per_m2": 3.03, "work_function_eV": [4.66, 4.9], "mean_tensile_surface_stress_averaged_over_directions_N_per_m": 3.5, "outer_atoms_move_out_from_slab_middle_A": [{"V": -0.07}, {"V": -0.11, "W": -0.05}]}, "structure": {"cell": {"a": 8.464, "b": 8.798, "c": 3.062}, "sites": [["V", "2a", 0, 0, 0], ["V", "4e", 0.25, 0.25, 0], ["V", "4h", 0.2497, 0, 0.5], ["W", "2b", 0.5, 0, 0], ["W", "4j", 0, 0.2452, 0.5]], "relaxed_in": "r²SCAN", "starting_structure": "a calculated one from the Alexandria database", "slab": {"atoms": 24, "thickness_A": 12.7, "surface_cell": {"a": 3.06, "b": 8.8, "gamma": 90.0}}}, "ground_state": {"method": "r²SCAN", "program": "dft", "energy_above_hull_meV_per_atom": 12, "magnetic_order": "none"}, "run_times": {"this_property": ["The learned potential PET-OMat, first guess at the structure, which DFT may not use (8 atoms): 10 s on 4 vCPUs (AMD EPYC).", "The learned potential PET-OMat, screening and relaxations of candidate slabs, 4 runs (at most 112 atoms): from 24 s (1 face) to 1.7 min (12 faces) on 16 vCPUs (Intel Xeon), summing to 3.1 min.", "r²SCAN relaxation in a fixed cell, 3 runs (24 atoms, cell with vacuum, 5 steps): from 3.8 min (60 k-points) to 5.8 min (72 k-points) on 16 vCPUs (AMD EPYC), summing to 14 min.", "r²SCAN single point, 6 runs: from 33 s (8 atoms, 1,782 k-points) to 1.8 min (24 atoms, 162 k-points, cell with vacuum) on 16 vCPUs (AMD EPYC), summing to 7.0 min.", "Together these used 6.4 vCPU-hours.", "These runs were for 3 cuts of its faces together."]}}